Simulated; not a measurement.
{"title": "F* + H* → HF(g), at two bonded surface atoms (Si–F and Ge–H) on otherwise H-covered Si(110)", "sort": "recombinative desorption", "process": "epitaxy on Si from the vapour, or its doping, pretreatment or contamination", "equation": "F* + H* → HF(g)", "surface": "H-covered Si(110): unreconstructed. Each dangling bond bears H, except at the reacting site. The site is two bonded surface atoms (Si and Ge), of which the first bears F and the second H. In the equation, * marks a group on the surface.", "series": [{"series": "recombinative desorption, as the reaction changes (crystal: Si; face: (110); cover of the other sites: H; site: two bonded surface atoms; site's atoms: Si and Ge)", "what_changes": "the reaction", "here": "F* + H* → HF(g), at two bonded surface atoms (Si–F and Ge–H)"}, {"series": "recombinative desorption, as the site's atoms change (reaction: F* + H* → HF(g); crystal: Si; face: (110); cover of the other sites: H; site: two bonded surface atoms)", "what_changes": "the site's atoms", "here": "at two bonded surface atoms (Si–F and Ge–H)"}, {"series": "recombinative desorption, as the face changes (reaction: F* + H* → HF(g); crystal: Si; cover of the other sites: H; site's atoms: Si and Ge)", "what_changes": "the face", "here": "(110), at two bonded surface atoms (Si–F and Ge–H)"}, {"series": "recombinative desorption, as the site changes (reaction: F* + H* → HF(g); crystal: Si; face: (110); cover of the other sites: H; site's atoms: Si and Ge)", "what_changes": "the site", "here": "at two bonded surface atoms (Si–F and Ge–H)"}], "method": {"slab": "The slab has 5 atomic layers, and was built at the bulk's r²SCAN+rVV10 lattice constants. Its lowest layer is held, as is the underside's ending of H. The top's reconstruction and cover were chosen, and weren't tested against others. For this record DFT relaxed all but the 24 held atoms of the slab's 84 (GeSi₅₉H₂₃F), in a periodic cell of 11.53 by 10.87 Å at 90° (1.25 nm²) that is 25 Å high. Any DFT that went into making the slab beforehand, as for its lattice constants, was done in our DFT code, another plane-wave PAW code.", "dft": "Plane-wave PAW DFT in VASP 6.6.1, with a cutoff of 500 eV, a 2×2 mesh of k-points shifted from Γ by 0.5 and 0.5 of a step, Gaussian smearing of 0.02 eV and a dipole correction. Each gas is one molecule in a box, at the same cutoff. The PAW datasets are VASP's F_GW_new, Ge_d, H_GW and Si, whose projectors are applied in real space on slabs. Structures were converged on r²SCAN+rVV10's own forces, to 0.03 eV/Å unless a doubt says otherwise, by our optimiser, in which a learned potential only chooses the next point. Each energy is then a single point from a fresh start, with its total moment held at a whole number. Where a closed shell on a slab had orbitals that polarise easily, or a narrow gap, a start with opposed moments was tried too, and a triplet if that won, if the gap was narrow or, in r²SCAN+rVV10, if one atom had filled and empty levels close together. A molecule with a small gap was tried at other total moments. Other methods began from r²SCAN+rVV10's moments, and on a slab kept an open shell's total. The lowest state is given, and that search can miss a lower one. The values in HSE06-D3(BJ), rev-vdW-DF2 and RPBE are such single points on r²SCAN+rVV10's structures, and not those methods' own minima or saddles. RPBE has no dispersion term, so can put a state that dispersion binds, as it does a large adsorbed molecule, far too high. Short launches in RPBE start each run, seed its spins, and print the charges of r²SCAN+rVV10's orbitals, which they then hold still. Their energies and forces, of which VASP can warn, aren't used.", "search": "Paths were searched with the potential PET-MAD (PET-MAD-S 1.6, learned from r²SCAN without spin), with D3(BJ) added. From 3 choices of reacting atoms it relaxed 189 poses with the bonds half made, tried to climb from 3 of them to saddles, and drove the bonds from 20 other starts, and found 19 paths, repeats included. One of the lowest paths was then tried in DFT. Each saddle has a negative curvature in DFT, and was followed down on both sides. A lower path, or another reaction altogether, may exist.", "clusters": "A value “on a cluster” is the slab's in HSE06-D3(BJ), plus the named method's less HSE06-D3(BJ)'s on H13FGeSi5, which is cut from each structure around the reacting atoms, with H on its 10 cut bonds. A gas is its own cluster. Those runs are PySCF's, all-electron and scalar-relativistic (X2C), with density fitting and no counterpoise correction. The functionals are in x2c-TZVPPall with added diffuse functions, and the VV10 and rVV10 terms are evaluated on densities that were converged without them. CCSD(T) is on restricted Hartree–Fock orbitals in x2c-TZVPPall, with a frozen core, and without the empty natural orbitals that MP2 and HSE06 hardly fill. MP2 adds those orbitals and the step to x2c-QZVPPall with diffuse functions, without extrapolating. Whatever the cluster leaves out, such as most of a molecule's binding by dispersion, stays the hybrid's. As a test of the cut, the change from r²SCAN+rVV10 to HSE06-D3(BJ) in the barrier differs by 0.01 eV between cluster and slab, or 0% of that value. In six other cases, ωB97M-V's values on a cluster lay a mean 0.07 eV (6%) from its values on the whole slab in our DFT code, mostly binding more, and 0.19 eV (25%) for one adsorption.", "zero_point_terms": "They are harmonic, from the vibrations of 10 atoms at and around the reacting bonds, with all the others held. Each is for r²SCAN+rVV10's own states, and needn't suit a method whose value is between others. DFT's are from central differences of 0.03 Å, which soften the turning of an X–H, so that a free H₂'s or HF's reads up to about 200i cm⁻¹. "}, "known_errors": ["This sort of step missed our check against measurements. Against 6 measured barriers to the desorption of H₂ from Si, Ge and diamond, and of HCl and HBr from Ge, with zero-point terms added and the lowest of our mechanisms for each, r²SCAN+rVV10 was off by 0.33 eV on average (15% of their mean size), and too high in 4. On the same structures the error was 0.34 eV (15%) in HSE06-D3(BJ), 0.43 eV (19%) in rev-vdW-DF2, 0.49 eV (21%) in RPBE. Of 8 differences over 0.3 eV between those cases, r²SCAN+rVV10 had the right sign in 8, and was off by 0.63 eV (39%) on average. Most of the references rest on desorption peaks with an assumed prefactor, and are uncertain by about 15%. The largest misses, on diamond, are each for one mechanism. These checks, and any counts of repeated searches, are from calculations in our DFT code, another code. On our DFT code's structures for 81 cases, VASP's barriers and energies differed from that code's by a mean 0.016 eV in r²SCAN+rVV10 (1.4% of their mean size), by 0.009 eV or less in HSE06-D3(BJ) and RPBE (under 1%), and by 0.031 eV in rev-vdW-DF2 (3%). In the 38 quickest of 64 cases that were repeated whole, r²SCAN+rVV10's values differed by a median 0.013 eV (1%). But three of those searches ended with another path or site, and had values up to fourfold, or 1.5 eV, apart.", "In 94 random steps of this kind, a second search with two to four times the tries found a path more than 0.1 eV lower, or one with no barrier, in 6, where barriers averaged 1.0 eV. Six slower ones hadn't ended, and neither search can find a mechanism that wasn't among its routes.", "In our DFT code, a finer k-mesh moved barriers and reaction energies by under 0.01 eV on average (under 1%), and by 0.17 eV at most.", "Energies are electronic ones, extrapolated to no smearing, with no zero-point, thermal or entropy terms and no spin–orbit coupling. They hold for this slab and coverage, and the slab's size wasn't varied for this case."], "reacting_bonds": {"site_and_mechanism": "the two groups join and leave", "bonds_to_form": ["F83–H84"], "bonds_to_break": ["Ge2–H84"], "pairs_that_the_search_drew_together": ["Si5–H84"], "bonds_free_to_break_or_stay": ["Si5–F83"]}, "outcome": "One saddle was found on the path. The path's largest rise is from the surface before the step to the products apart.", "values": [{"quantity": "barrier", "definition": "The energy of the saddle less that of the surface before the step.", "eV": {"r²SCAN+rVV10": 2.79, "CCSD(T) on a cluster": 3.01, "HSE06-D3(BJ)": 2.79, "rev-vdW-DF2": 2.56, "RPBE": 2.61, "ωB97M-V on a cluster": 2.92}, "agreement": "The slab's 3 methods with dispersion span 0.23 eV, or 8% of r²SCAN+rVV10's value.", "zero_point_term_to_add_eV": {"r²SCAN+rVV10": -0.08}}, {"quantity": "reverse barrier", "definition": "The energy of the saddle less that of the path's end.", "eV": {"r²SCAN+rVV10": 0.16, "CCSD(T) on a cluster": 0.33, "HSE06-D3(BJ)": 0.3, "rev-vdW-DF2": 0.23, "RPBE": 0.33, "ωB97M-V on a cluster": 0.29}, "agreement": "The slab's 3 methods with dispersion span 0.14 eV, or 87% of r²SCAN+rVV10's value.", "zero_point_term_to_add_eV": {"r²SCAN+rVV10": -0.08}}, {"quantity": "largest rise", "definition": "Each method's own largest rise from one state to a later one, between the reactants and the products, among the states that it calculated. In r²SCAN+rVV10 it's from the surface before the step to the products apart.", "eV": {"r²SCAN+rVV10": 2.89, "CCSD(T) on a cluster": 3.01, "HSE06-D3(BJ)": 2.79, "rev-vdW-DF2": 2.56, "RPBE": 2.61, "ωB97M-V on a cluster": 2.92}, "agreement": "The slab's 3 methods with dispersion span 0.33 eV, or 11% of r²SCAN+rVV10's value.", "zero_point_term_to_add_eV": {"r²SCAN+rVV10": -0.04}}, {"quantity": "reaction energy", "definition": "The energy of the products apart less that of the surface before the step. It's negative where the step releases energy. The surface after is the lowest of 3 relaxed forms.", "eV": {"r²SCAN+rVV10": 2.89, "CCSD(T) on a cluster": 2.85, "HSE06-D3(BJ)": 2.71, "rev-vdW-DF2": 2.54, "RPBE": 2.26, "ωB97M-V on a cluster": 2.9}, "agreement": "The slab's 3 methods with dispersion agree on the sign, and span 0.35 eV, or 12% of r²SCAN+rVV10's value. RPBE, without dispersion, has the same sign as r²SCAN+rVV10.", "zero_point_term_to_add_eV": {"r²SCAN+rVV10": -0.04}}, {"quantity": "reaction energy before anything leaves", "definition": "The energy of the path's end less that of the surface before the step.", "eV": {"r²SCAN+rVV10": 2.63, "CCSD(T) on a cluster": 2.68, "HSE06-D3(BJ)": 2.49, "rev-vdW-DF2": 2.33, "RPBE": 2.28, "ωB97M-V on a cluster": 2.63}, "agreement": "The slab's 3 methods with dispersion agree on the sign, and span 0.30 eV, or 11% of r²SCAN+rVV10's value. RPBE, without dispersion, has the same sign as r²SCAN+rVV10.", "zero_point_term_to_add_eV": {"r²SCAN+rVV10": 0.0}}, {"quantity": "desorption energy of what leaves", "definition": "The energy of the products apart less that of the path's end. It includes the surface's relaxation afterwards, and no barrier to it was searched for.", "eV": {"r²SCAN+rVV10": 0.26, "CCSD(T) on a cluster": 0.17, "HSE06-D3(BJ)": 0.22, "rev-vdW-DF2": 0.21, "RPBE": -0.03, "ωB97M-V on a cluster": 0.27}, "agreement": "The slab's 3 methods with dispersion agree on the sign, and span 0.05 eV, or 19% of r²SCAN+rVV10's value.", "zero_point_term_to_add_eV": {"r²SCAN+rVV10": -0.04}}], "rate_constants": {"about": "log₁₀ of rates in s⁻¹ over one saddle at one site, by harmonic transition-state theory. Each takes its method's energies, and r²SCAN+rVV10's quantum vibrations of the atoms that the zero-point terms cover, with those under 50 cm⁻¹ raised to that. The spread is that of the methods with dispersion. It isn't the whole error, since tunnelling, other paths, anharmonic motion and the other atoms' entropy are left out. None is given where a barrier is too low for the theory, or from a molecule that the method binds by under 3kT. They haven't been checked against measurements, and aren't rates of growth or etching.", "tables": [{"of": "From the surface before the step over the saddle. The products lie above this saddle, so the whole step can be far slower.", "rates": [{"celsius": 400, "log10_per_second": {"r²SCAN+rVV10": -7.1, "CCSD(T) on a cluster": -8.8, "HSE06-D3(BJ)": -7.1, "rev-vdW-DF2": -5.4, "RPBE": -5.8, "ωB97M-V on a cluster": -8.1}, "spread_in_decades": 3.4}, {"celsius": 600, "log10_per_second": {"r²SCAN+rVV10": -2.4, "CCSD(T) on a cluster": -3.7, "HSE06-D3(BJ)": -2.4, "rev-vdW-DF2": -1.1, "RPBE": -1.4, "ωB97M-V on a cluster": -3.2}, "spread_in_decades": 2.6}, {"celsius": 800, "log10_per_second": {"r²SCAN+rVV10": 0.6, "CCSD(T) on a cluster": -0.5, "HSE06-D3(BJ)": 0.6, "rev-vdW-DF2": 1.6, "RPBE": 1.4, "ωB97M-V on a cluster": -0.1}, "spread_in_decades": 2.1}, {"celsius": 1000, "log10_per_second": {"r²SCAN+rVV10": 2.6, "CCSD(T) on a cluster": 1.7, "HSE06-D3(BJ)": 2.6, "rev-vdW-DF2": 3.5, "RPBE": 3.3, "ωB97M-V on a cluster": 2.1}, "spread_in_decades": 1.8}]}, {"of": "Backwards from the path's end over the saddle. The molecule can desorb instead, so this doesn't rank gases by how readily they react.", "rates": [{"celsius": 400, "log10_per_second": {"r²SCAN+rVV10": 10.4, "CCSD(T) on a cluster": null, "HSE06-D3(BJ)": 9.4, "rev-vdW-DF2": null, "RPBE": null, "ωB97M-V on a cluster": 9.4}}, {"celsius": 600, "log10_per_second": {"r²SCAN+rVV10": 10.5, "CCSD(T) on a cluster": null, "HSE06-D3(BJ)": null, "rev-vdW-DF2": null, "RPBE": null, "ωB97M-V on a cluster": 9.7}}]}]}, "notes": ["HSE06-D3(BJ)'s exact exchange is on VASP's coarser grid (PRECFOCK = Fast). "], "states": {"about": "All of these are r²SCAN+rVV10's, unless a key names another method. An atom's number is its place in the cell, and a bonded neighbour is any atom within about 1.3 times the sum of the covalent radii, which at a saddle can be a mere contact. Energies count from the surface before the step, with any arriving gas far away. An imaginary wavenumber is from DFT's curvature along a direction that the optimiser's model gave, so its size is roughly a lower limit. Stiff vibrations are the harmonic ones above 1300 cm⁻¹, of the atoms around the reacting bonds alone. A slab's gap and edges are those of the whole thin slab at its k-points, surface states and underside included, so they aren't the material's own. Those points omit Γ, so they can overstate even the slab's gap, and serve only to compare states. Where a molecule has no bound empty level, its LUMO is a state of its box. The dipole is the whole cell's, and is positive where its positive end is on top. Bader's charges are left out where their basins were doubtful, and on a slab with covalent bonds between like atoms, where their signs can mislead. Hirshfeld's are on another scale, and are usually several times smaller. ", "in_order": [{"state": "the surface before the step", "is": "a minimum", "energy_eV": 0.0, "lengths_Å": {"F83–H84": 3.77, "Ge2–H84": 1.54, "Si5–H84": 3.25, "Si5–F83": 1.62}, "stiff_vibrations_per_cm": [2059, 2149, 2154], "bonded_neighbours_Å": {"Ge2": "H84 1.54, Si5 2.37, Si4 2.38, Si14 2.39", "Si5": "F83 1.62, Si3 2.34, Si17 2.35, Ge2 2.37", "F83": "Si5 1.62", "H84": "Ge2 1.54"}, "hirshfeld_charges_e": {"Ge2": 0.04, "Si5": 0.18, "F83": -0.19, "H84": -0.06}, "gap_eV": {"r²SCAN+rVV10": 2.08, "HSE06-D3(BJ)": 2.51}, "band_edges_from_the_vacuum_eV": {"r²SCAN+rVV10": {"highest_filled": -5.44, "lowest_empty": -3.36}, "HSE06-D3(BJ)": {"highest_filled": -5.69, "lowest_empty": -3.18}}, "dipole_e_Å": -0.1}, {"state": "the path's start", "is": "a minimum", "energy_eV": 0.0, "lengths_Å": {"F83–H84": 3.77, "Ge2–H84": 1.54, "Si5–H84": 3.24, "Si5–F83": 1.62}}, {"state": "the saddle", "is": "a saddle", "energy_eV": 2.79, "lengths_Å": {"F83–H84": 1.11, "Ge2–H84": 1.97, "Si5–H84": 2.09, "Si5–F83": 1.91}, "angles_deg": {"Ge2–H84–F83": 133, "Si5–F83–H84": 83}, "imaginary_wavenumber_per_cm": 672, "stiff_vibrations_per_cm": [1377, 2133, 2150], "bonded_neighbours_Å": {"Ge2": "Si5 2.38, Si4 2.40, Si14 2.41", "Si5": "F83 1.91, Si17 2.31, Si3 2.33, Ge2 2.38", "F83": "H84 1.11, Si5 1.91", "H84": "F83 1.11"}, "hirshfeld_charges_e": {"Ge2": -0.09, "Si5": 0.13, "F83": -0.09, "H84": 0.1}, "gap_eV": {"r²SCAN+rVV10": 1.85, "HSE06-D3(BJ)": 2.27}, "dipole_e_Å": -0.02}, {"state": "the path's end", "is": "a minimum", "energy_eV": 2.63, "lengths_Å": {"F83–H84": 0.93, "Ge2–H84": 2.88, "Si5–H84": 2.65, "Si5–F83": 2.47}, "stiff_vibrations_per_cm": [2113, 2152, 3793], "bonded_neighbours_Å": {"Ge2": "Si5 2.36, Si4 2.44, Si14 2.47", "Si5": "Si17 2.33, Si3 2.33, Ge2 2.36", "F83": "H84 0.93", "H84": "F83 0.93"}, "hirshfeld_charges_e": {"Ge2": -0.09, "Si5": 0.11, "F83": -0.12, "H84": 0.2}, "gap_eV": {"r²SCAN+rVV10": 1.39, "HSE06-D3(BJ)": 1.81}, "dipole_e_Å": 0.08}, {"state": "the surface after the step", "is": "a minimum", "stiff_vibrations_per_cm": [2129, 2155], "bonded_neighbours_Å": {"Ge2": "Si5 2.35, Si4 2.44, Si14 2.51", "Si5": "Si17 2.33, Si3 2.33, Ge2 2.35"}, "hirshfeld_charges_e": {"Ge2": -0.05, "Si5": 0.1}, "gap_eV": {"r²SCAN+rVV10": 1.13, "HSE06-D3(BJ)": 1.54}, "band_edges_from_the_vacuum_eV": {"r²SCAN+rVV10": {"highest_filled": -5.25, "lowest_empty": -4.13}, "HSE06-D3(BJ)": {"highest_filled": -5.46, "lowest_empty": -3.92}}, "dipole_e_Å": -0.06}, {"state": "the leaving gas", "is": "a molecule of HF", "lengths_Å": {"F83–H84": 0.92}, "stiff_vibrations_per_cm": [4049], "bonded_neighbours_Å": {"F83": "H84 0.92", "H84": "F83 0.92"}, "hirshfeld_charges_e": {"F83": -0.22, "H84": 0.22}, "homo_lumo_gap_eV": {"r²SCAN+rVV10": 9.72, "HSE06-D3(BJ)": 10.72}}]}, "structures": {"about": "Positions in Å of the reacting groups and the atoms that hold them, with the vacuum along +z. The slab is periodic in its plane, so two bonded atoms may be printed a cell apart. The minima and saddles are r²SCAN+rVV10's.", "the path's start": "Ge2 3.84 1.38 14.90; Si3 7.70 1.36 14.87; Si4 1.89 2.74 14.88; Si5 5.80 2.72 14.85; Si14 3.84 -0.01 12.95; Si17 5.77 4.09 12.95; F83 5.81 3.69 16.15; H84 3.85 0.48 16.15", "the saddle": "Ge2 3.79 1.19 15.09; Si3 7.69 1.35 14.80; Si4 1.95 2.71 14.84; Si5 5.69 2.52 14.57; Si14 3.84 -0.04 13.02; Si17 5.77 4.17 12.95; F83 5.48 3.10 16.38; H84 4.81 2.21 16.44", "the path's end": "Ge2 3.78 1.11 15.26; Si3 7.67 1.35 14.82; Si4 1.96 2.68 14.86; Si5 5.61 2.40 14.50; Si14 3.88 0.04 13.04; Si17 5.75 4.12 12.95; F83 5.64 3.65 16.64; H84 4.97 3.09 16.98"}, "run_times": ["relaxations with the learned potential PET-MAD and D3(BJ) (84 atoms): 26 s on 8 vCPUs (AMD EPYC).", "search for the step's paths with the learned potential PET-MAD and D3(BJ) (84 atoms): 2,500 s on 16 vCPUs (Intel Xeon).", "single points of a molecule or a capped cluster in HSE06-D3(BJ), ωB97M-V, r²SCAN+rVV10, in a triple-zeta basis, in PySCF, 5 runs (2 to 20 atoms): 6 to 146 s each on 8 vCPUs (AMD EPYC).", "CCSD(T) of a molecule or a capped cluster in a triple-zeta basis, with MP2 in a quadruple-zeta one, in PySCF, 4 runs (18 to 20 atoms): 327 to 1,346 s each on 16 vCPUs (AMD EPYC).", "CCSD(T) of a molecule or a capped cluster in a triple-zeta basis, with MP2 in a quadruple-zeta one, in PySCF (2 atoms): 6 s on 8 vCPUs (AMD EPYC)."]}